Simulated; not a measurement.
{"formula": "C16H13ClO2", "space_group": "P2_1", "property": "band gap", "method": {"name": "HSE06, without phonons or spin–orbit coupling, but for the values that name the coupling", "program": "dft", "known_error": ""}, "notes": ["Coordinates of k are in the reciprocal axes of the conventional cell."], "values": {"band_gap_eV": 2.88, "gap_type": "indirect", "valence_top_at": "zone-boundary point k = (0.5, 0, 0)", "conduction_bottom_at": "zone-boundary point k = (0, 0.5, 0)", "least_direct_gap_eV": 3.16, "least_direct_gap_at": "zone-boundary point k = (0, 0, 0.5)", "band_gap_with_spin_orbit_eV": 2.88}, "structure": {"cell": {"a": 10.246, "b": 3.765, "c": 16.68, "beta": 107.15}, "sites": [["C", "2a", 0.0057, 0.0103, 0.2502], ["C", "2a", 0.1087, 1, 0.4063], ["C", "2a", 0.1159, 0.3663, 0.7537], ["C", "2a", 0.114, 0.0968, 0.3261], ["C", "2a", 0.1312, 0.5619, 0.0683], ["C", "2a", 0.2153, 0.2716, 0.8346], ["C", "2a", 0.2186, 0.0763, 0.4752], ["C", "2a", 0.2305, 0.271, 0.3184], ["C", "2a", 0.3348, 0.2488, 0.4681], ["C", "2a", 0.3395, 0.3446, 0.3886], ["C", "2a", 0.3592, 0.2257, 0.8367], ["C", "2a", 0.3613, 0.6917, 0.1461], ["C", "2a", 0.4104, 0.3483, 0.7724], ["C", "2a", 0.4106, 0.5551, 0.0826], ["C", "2a", 0.4509, 0.0756, 0.9079], ["C", "2a", 0.4519, 0.8315, 0.2192], ["H", "2a", 0.027, 0.0673, 0.1913], ["H", "2a", 0.0219, 0.8583, 0.415], ["H", "2a", 0.0314, 0.6076, 0.0772], ["H", "2a", 0.1435, 0.3144, 0.6969], ["H", "2a", 0.1395, 0.6965, 0.012], ["H", "2a", 0.1488, 0.2785, 0.0626], ["H", "2a", 0.234, 0.3497, 0.2566], ["H", "2a", 0.3434, 0.4695, 0.7165], ["H", "2a", 0.3419, 0.4386, 0.0265], ["H", "2a", 0.4185, 0.3091, 0.5235], ["H", "2a", 0.4292, 0.4776, 0.3812], ["H", "2a", 0.4111, 0.9752, 0.9569], ["H", "2a", 0.4111, 0.9346, 0.2675], ["O", "2a", 0.1795, 0.234, 0.8986], ["O", "2a", 0.2278, 0.7025, 0.1421], ["Cl", "2a", 0.2139, 0.9402, 0.5742]], "relaxed_in": "r²SCAN+rVV10", "starting_structure": "a measured one from the Crystallography Open Database"}, "ground_state": {"method": "r²SCAN+rVV10", "program": "dft", "energy_above_hull_meV_per_atom": 221, "band_gap_eV": 2.16, "magnetic_order": "none"}, "notes_on_the_results": {"notes": ["Spin–orbit coupling doesn't change the gap in r²SCAN on this structure, and so is taken not to change HSE06's.", "The remaining notes are on the crystal's structure and ground state.", "Its volume ends 5% smaller than in the measured structure from which it began. The calculation leaves out thermal and zero-point expansion."]}, "run_times": {"this_property": ["HSE06 single point with band energies (64 atoms, 18 k-points, bands at 7 k-points): 56 s on 32 vCPUs (Intel Xeon).", "r²SCAN single point, 2 runs (64 atoms): 11 s (16 k-points) and 25 s (60 k-points) on 16 vCPUs (Intel Xeon).", "r²SCAN single point with band energies, 3 runs (64 atoms, 16 k-points): from 9 s (bands at 10 k-points) to 20 s (bands at 50 k-points) on 16 vCPUs (AMD EPYC), summing to 45 s.", "r²SCAN+SOC single point with band energies (64 atoms, 16 k-points, with a search for the band edges over many further k-points): 89 s on 16 vCPUs (AMD EPYC).", "Together these used 75 vCPU-minutes.", "Of these, the runs added for a study of the band edges with spin–orbit coupling (methods run: r²SCAN, r²SCAN+SOC) used 45 vCPU-minutes.", "A calculation may also rest on runs that weren't added for it."]}}